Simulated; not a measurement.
{"formula": "CuSn(NH3)2(OH)6", "space_group": "P-1", "property": "refractive index and optical absorption", "method": {"name": "r²SCAN+rVV10 by independent particles, moved to HSE06's gap, without excitons, local fields, phonons or spin–orbit coupling", "program": "dft", "known_error": "We have no test on magnets, and in our tests on 54 other crystals with direct gaps over 1.2 eV, it missed the refractive index measured below the gap by 3% on average."}, "notes": ["The onsets share the error of HSE06's gap. In our tests on nine magnetic oxides of copper, HSE06's gap was always wider than the measured one, by 1.4 eV on average.", "The remaining notes are on the crystal's structure and ground state.", "r²SCAN binds monovalent Cu in oxides too weakly against divalent Cu and the metal, by about 0.1 eV for each Cu atom in our test against measurement. So it makes Cu₂O unstable against CuO and Cu, though the real one is stable.", "Without a U, the gap in r²SCAN+rVV10 of a compound with moments on an open d shell can be several times too narrow.", "r²SCAN+rVV10 can choose the wrong magnetic order, or give one to a crystal that really has none."], "caution": "Some of these results are doubtful; see the notes after them.", "structure": {"cell": {"a": 4.8, "b": 5.536, "c": 6.584, "alpha": 107.72, "beta": 91.88, "gamma": 93.11}, "sites": [["N", "2i", 0.2541, 0.3101, 0.0541], ["H", "2i", 0.1811, 0.4747, 0.1482], ["H", "2i", 0.2313, 0.6516, 0.6261], ["H", "2i", 0.2873, 0.337, 0.9088], ["H", "2i", 0.3968, 0.9789, 0.2492], ["H", "2i", 0.4255, 0.2945, 0.548], ["H", "2i", 0.4429, 0.2932, 0.1218], ["Cu", "1a", 0, 0, 0], ["Sn", "1b", 0, 0, 0.5], ["O", "2i", 0.2108, 0.8888, 0.2161], ["O", "2i", 0.2466, 0.331, 0.6135], ["O", "2i", 0.283, 0.8329, 0.6477]], "relaxed_in": "r²SCAN+rVV10", "starting_structure": "a measured one from the Crystallography Open Database"}, "values": {"refractive_index_at_long_wavelengths": 1.64, "electronic_permittivity": 2.69, "refractive_index_at_589_nm": 1.66, "refractive_index_at_589_nm_by_polarisation": {"at 41° from a": 1.62, "at 31° from b": 1.67, "at 49° from a": 1.68}, "birefringence_at_long_wavelengths": 0.049, "birefringence_at_589_nm": 0.055, "abbe_number": 56, "onset_of_direct_absorption_at_1_per_μm_eV": 4.38, "onset_above_band_gap_eV": 0.04, "onset_of_direct_absorption_at_10_per_μm_eV": 4.39, "direct_absorption_at_589_nm_per_μm": 0, "efficiency_of_an_ideal_solar_cell_0.5_μm_thick_by_direct_absorption_percent": 0.0}, "ground_state": {"method": "r²SCAN+rVV10", "program": "dft", "energy_above_hull_meV_per_atom": 17, "magnetic_order": "antiferromagnetic"}, "notes_on_the_results": {"notes": ["Every transition is moved up by 2.36 eV, which makes the least direct gap 4.38 eV, as in HSE06. The band gap in HSE06 is 4.34 eV, and without phonons nothing is absorbed between the two.", "The transition across r²SCAN+rVV10's least direct gap is forbidden or nearly so: its Kane energy 2|p|²/m is under 0.01 eV. The first transition at that point whose mean Kane energy is 1 eV or more lies 2.85 eV higher. But absorption is strong just above that gap, so the transition across the least direct gap doesn't describe the edge.", "Some polarisation reaches 1 per μm at 4.38 eV, and each has done so by 4.67 eV. But they don't all reach it at once until 6.12 eV.", "Up to 11 eV, the mean ε₂, smoothed, has peaks of 0.41 at 6.0 eV, 0.96 at 6.8 eV and 1.1 at 7.8 eV.", "The shift exceeds the gap that it corrects, so the strength of the absorption near the edge is uncertain. Where that absorption is strong, the index is uncertain too, even at long wavelengths. In a magnet one shift for all transitions is crude, and those within an ion's own shell, which colour many such crystals, are missing. Local fields would lower the index and the absorption most for light polarised perpendicular to its chains."]}, "run_times": {"this_property": ["HSE06 single point with band energies (44 atoms, 24 k-points, bands at 6 k-points, spin-polarised): 69 s on 16 vCPUs (AMD EPYC).", "r²SCAN+rVV10 single point with independent-particle optics, 2 runs (44 atoms, 120 k-points, spin-polarised): 60 s (1 k-point for the optics, 55 empty bands) and 19 min (92 empty bands) on 16 vCPUs (AMD EPYC).", "Together these used 5.7 vCPU-hours."]}}